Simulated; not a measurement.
{"material": "amorphous Al₂O₃ on InGaAs₂", "family": "amorphous insulators on silicon, germanium and other cubic channels", "design": {"channel": "InGaAs2", "host": "Al", "guest": null, "share": 0.4, "nitrogen": 0}, "what": "one periodic stack of amorphous Al₂O₃ and InGaAs₂(001), with two interfaces", "formula": "Al68Ga24In24As40O114", "method": "A stack is periodic, with two abrupt interfaces on InGaAs₂(001), and has no native oxide, interlayer, hydrogen or fixed charge. Both of the channel's faces end in Ga and In. The insulator has just enough extra anions to take the electrons of the faces' cut bonds. The channel is an unstrained, ordered cell of eight atoms, and not a random alloy. The insulator was melted and quenched between the faces by the learned potential PET-MAD, with every mass set to 25 u, under restraints that keep the channel whole, its back bonds free of anions, the anions apart and the film unpolarised. Then r²SCAN relaxed it for up to about eight steps at one k-point, with the channel's inner planes held, and lined up the two sides by the potentials at their atoms. The insulator's edges are medians over 6 cells of the glass alone, which PET-MAD quenched and r²SCAN relaxed. They are from PBE0 with 1/ε∞ of exact exchange, in one snapshot of PET-MAD's zero-point and 300 K vibrations. The channel's edges are HSE06's at r²SCAN's lattice, with the valence edge raised as spin–orbit coupling raises r²SCAN's. The code is our DFT code, but for the channel's lattice and spin–orbit shift and the glass's ε∞, which are VASP's.", "check_against_measurements": {"summary": "This method failed its check, against internal photoemission from one group on 12 channels and photoemission from seven groups on silicon. Between channels, a change in the insulator's conduction edge over the channel's valence edge was 0.68 eV off (root mean square), where 0.5 was allowed and predicting no change gives 0.70. A change of insulator was 0.69 eV off for electrons, against 0.64, and 0.87 for holes, against 0.92. Without silica, both were about twice as far off as predicting no change. Against internal photoemission, the conduction edges of insulators other than silica lay 0.5 eV too low on silicon, on average, and 0.5 eV too high on germanium. Barriers for holes were 0.7 eV too high on average, and Al₂O₃'s and HfO₂'s on silicon 0.9 to 2.3 eV too high. Nine of the alloy channels weren't compared, SiGe among them. The channel's gap, which the barrier for electrons subtracts, is unchecked, as are the density, the permittivity and the bonds.", "properties": {}}, "caveats": ["The potential feels no long-range field, and it sets where the ions near the interface end up, and so the interface's dipole. Melting eight pairs again in r²SCAN moved their mean barriers by up to 0.7 eV, and the standard errors leave that out.", "A stack has a gap if r²SCAN gives it over 0.3 eV at its one k-point. The others are averaged in, and the mean is unsound if they are the majority.", "By our own rule, a cell is partly crystallised if its cations' strongest Bragg peak is over half a perfect crystal's. Glassy ones have 0.15 to 0.4 of it, and some lie between.", "The hybrid's gaps of these glasses can miss those of real films by about 2 eV either way. Silica's is 9.9 eV against a measured 8.9 (Afanas'ev and Stesmans, 2000)."], "against_photoemission": "In this design's mean, the insulator's conduction edge over the channel's valence edge is 0.17 eV above one group's measured value, and the barrier for holes is 1.03 eV above what follows from that group's gap of the insulator.", "this_stack": {"electron_barrier_ev": 2.866, "hole_barrier_ev": 3.863, "r2scan_gap_at_one_k_point_ev": 1.449}, "mean_of_all_stacks": {"electron_barrier_ev": 3.103, "hole_barrier_ev": 3.626, "percent_with_a_gap": 100.0}, "partly_crystallised": false, "strongest_bragg_peak_of_the_cations": 0.202, "mean_atom_of_the_channel_faces": {"bonds_to_insulator_anions": 2.125, "bonds_to_insulator_cations": 0.25, "bonds_along_the_face": 0.0, "share_with_under_four_bonds": 0.0}, "largest_force_left_ev_angstrom": 0.023, "quench_ps": 14.1, "structure_from_learned_potential": {"lattice_angstrom": [[11.782, 0.0, 0.0], [0.0, 11.782, 0.0], [0.0, 0.0, 32.213]], "sites_fractional": [["Ga", 0.0084, 0.9885, 0.4531], ["In", 0.1895, 0.2254, 0.4545], ["Ga", 0.9933, 0.5081, 0.4375], ["In", 0.2114, 0.7204, 0.4652], ["Ga", 0.5033, 0.0346, 0.4624], ["In", 0.7352, 0.2296, 0.4614], ["Ga", 0.4603, 0.5002, 0.4644], ["In", 0.7652, 0.7976, 0.4651], ["As", 0.1165, 0.375, 0.4003], ["As", 0.3787, 0.1432, 0.4145], ["As", 0.1175, 0.8588, 0.4104], ["As", 0.3797, 0.6385, 0.4151], ["As", 0.6023, 0.376, 0.4211], ["As", 0.887, 0.1258, 0.4132], ["As", 0.6119, 0.8932, 0.4163], ["As", 0.8697, 0.6525, 0.4108], ["Ga", 0.9954, 0.2463, 0.3627], ["In", 0.2549, 0.001, 0.3682], ["Ga", 0.9975, 0.7506, 0.3636], ["In", 0.2623, 0.5093, 0.3646], ["Ga", 0.497, 0.256, 0.3674], ["In", 0.7502, 0.0012, 0.3665], ["Ga", 0.504, 0.7556, 0.3682], ["In", 0.743, 0.4996, 0.3704], ["As", 0.1151, 0.125, 0.32], ["As", 0.385, 0.375, 0.32], ["As", 0.1151, 0.625, 0.32], ["As", 0.385, 0.875, 0.32], ["As", 0.6151, 0.125, 0.32], ["As", 0.885, 0.375, 0.32], ["As", 0.6151, 0.625, 0.32], ["As", 0.885, 0.875, 0.32], ["Ga", 0.0, 0.0, 0.2743], ["In", 0.25, 0.25, 0.2743], ["Ga", 0.0, 0.5, 0.2743], ["In", 0.25, 0.75, 0.2743], ["Ga", 0.5, 0.0, 0.2743], ["In", 0.75, 0.25, 0.2743], ["Ga", 0.5, 0.5, 0.2743], ["In", 0.75, 0.75, 0.2743], ["As", 0.1151, 0.375, 0.2286], ["As", 0.385, 0.125, 0.2286], ["As", 0.1151, 0.875, 0.2286], ["As", 0.385, 0.625, 0.2286], ["As", 0.6151, 0.375, 0.2286], ["As", 0.885, 0.125, 0.2286], ["As", 0.6151, 0.875, 0.2286], ["As", 0.885, 0.625, 0.2286], ["Ga", 0.0, 0.25, 0.1829], ["In", 0.25, 0.0, 0.1829], ["Ga", 0.0, 0.75, 0.1829], ["In", 0.25, 0.5, 0.1829], ["Ga", 0.5, 0.25, 0.1829], ["In", 0.75, 0.0, 0.1829], ["Ga", 0.5, 0.75, 0.1829], ["In", 0.75, 0.5, 0.1829], ["As", 0.1151, 0.125, 0.1372], ["As", 0.385, 0.375, 0.1372], ["As", 0.1151, 0.625, 0.1372], ["As", 0.385, 0.875, 0.1372], ["As", 0.6151, 0.125, 0.1372], ["As", 0.885, 0.375, 0.1372], ["As", 0.6151, 0.625, 0.1372], ["As", 0.885, 0.875, 0.1372], ["Ga", 0.012, 0.9943, 0.0929], ["In", 0.2542, 0.2421, 0.0873], ["Ga", 0.002, 0.4939, 0.0929], ["In", 0.262, 0.7399, 0.0918], ["Ga", 0.503, 0.0017, 0.0899], ["In", 0.7537, 0.248, 0.0917], ["Ga", 0.499, 0.5012, 0.0925], ["In", 0.7544, 0.7486, 0.0923], ["As", 0.1052, 0.3681, 0.043], ["As", 0.3952, 0.1194, 0.0371], ["As", 0.1461, 0.8847, 0.05], ["As", 0.3929, 0.6168, 0.0416], ["As", 0.6278, 0.3938, 0.0489], ["As", 0.8978, 0.1234, 0.0499], ["As", 0.6282, 0.8804, 0.0459], ["As", 0.8976, 0.6262, 0.0501], ["Ga", 0.9712, 0.2588, 0.9963], ["In", 0.2777, 0.9676, 0.9886], ["Ga", 0.0357, 0.7458, 0.0125], ["In", 0.2389, 0.4952, 0.9998], ["Ga", 0.5446, 0.2463, 0.0051], ["In", 0.7704, 0.0064, 0.0025], ["Ga", 0.5219, 0.7508, 0.0013], ["In", 0.7442, 0.5405, 0.0013], ["Al", 0.749, 0.289, 0.868], ["O", 0.7682, 0.1955, 0.8258], ["Al", 0.209, 0.5815, 0.7956], ["Al", 0.5629, 0.6869, 0.541], ["O", 0.5964, 0.2032, 0.7485], ["Al", 0.4278, 0.2832, 0.6858], ["Al", 0.3277, 0.7952, 0.8406], ["O", 0.787, 0.2117, 0.9114], ["Al", 0.2966, 0.7686, 0.5501], ["Al", 0.6158, 0.0471, 0.7351], ["Al", 0.8699, 0.3132, 0.6522], ["O", 0.1558, 0.102, 0.6419], ["O", 0.7818, 0.9573, 0.8545], ["O", 0.2836, 0.9925, 0.702], ["O", 0.5539, 0.0242, 0.585], ["O", 0.2034, 0.7201, 0.5887], ["O", 0.0157, 0.749, 0.66], ["Al", 0.2498, 0.0005, 0.5106], ["Al", 0.3529, 0.5285, 0.5387], ["O", 0.0351, 0.598, 0.6051], ["O", 0.7822, 0.0221, 0.5553], ["O", 0.6939, 0.4591, 0.7333], ["Al", 0.2547, 0.9738, 0.6498], ["Al", 0.476, 0.1009, 0.8811], ["Al", 0.7183, 0.7014, 0.9256], ["Al", 0.953, 0.724, 0.7794], ["Al", 0.3208, 0.3825, 0.8228], ["Al", 0.3561, 0.909, 0.7464], ["O", 0.201, 0.889, 0.9405], ["O", 0.8307, 0.6347, 0.6192], ["O", 0.8059, 0.0132, 0.9398], ["Al", 0.0217, 0.5052, 0.7426], ["Al", 0.9242, 0.9338, 0.8432], ["O", 0.9831, 0.8009, 0.8265], ["O", 0.0492, 0.7356, 0.903], ["O", 0.6369, 0.6709, 0.9735], ["O", 0.2444, 0.1032, 0.9412], ["O", 0.5972, 0.0439, 0.6773], ["O", 0.6598, 0.2246, 0.5759], ["O", 0.1257, 0.1693, 0.7259], ["Al", 0.382, 0.4942, 0.6399], ["Al", 0.1096, 0.7822, 0.8558], ["O", 0.6213, 0.8481, 0.6316], ["O", 0.4249, 0.8384, 0.9697], ["O", 0.997, 0.1731, 0.952], ["O", 0.3911, 0.9991, 0.4965], ["Al", 0.0999, 0.2078, 0.8506], ["O", 0.4921, 0.217, 0.6419], ["O", 0.0434, 0.4902, 0.915], ["Al", 0.1735, 0.4543, 0.5032], ["Al", 0.9094, 0.9331, 0.5447], ["O", 0.2294, 0.0666, 0.5575], ["O", 0.8172, 0.8081, 0.9135], ["O", 0.2101, 0.7051, 0.8258], ["Al", 0.0512, 0.1204, 0.6813], ["O", 0.5041, 0.9389, 0.7394], ["O", 0.7191, 0.2966, 0.6678], ["O", 0.448, 0.7887, 0.5627], ["O", 0.2451, 0.5803, 0.9053], ["O", 0.6397, 0.7785, 0.8032], ["Al", 0.1135, 0.6232, 0.9284], ["Al", 0.5073, 0.0703, 0.6361], ["O", 0.2717, 0.5463, 0.7434], ["O", 0.583, 0.3261, 0.9519], ["O", 0.5261, 0.3808, 0.7044], ["O", 0.8125, 0.0353, 0.6405], ["O", 0.1969, 0.4854, 0.5546], ["O", 0.2183, 0.8541, 0.5151], ["O", 0.3585, 0.4101, 0.876], ["Al", 0.8178, 0.5203, 0.7493], ["Al", 0.9125, 0.1086, 0.9146], ["O", 0.906, 0.9139, 0.4897], ["Al", 0.5682, 0.5316, 0.7037], ["Al", 0.377, 0.6452, 0.7241], ["O", 0.3819, 0.2008, 0.7284], ["O", 0.9615, 0.1614, 0.8642], ["Al", 0.8924, 0.015, 0.7439], ["O", 0.6199, 0.1073, 0.4948], ["Al", 0.4937, 0.3595, 0.9049], ["O", 0.8279, 0.6334, 0.7871], ["Al", 0.4594, 0.8461, 0.9165], ["O", 0.5216, 0.4303, 0.6242], ["O", 0.2836, 0.0246, 0.7759], ["O", 0.4092, 0.8583, 0.8027], ["O", 0.9818, 0.9929, 0.6971], ["O", 0.3987, 0.9763, 0.8948], ["O", 0.892, 0.4113, 0.4613], ["O", 0.2029, 0.0954, 0.8583], ["Al", 0.6547, 0.4963, 0.8717], ["O", 0.8724, 0.2424, 0.6031], ["O", 0.6253, 0.6536, 0.5891], ["Al", 0.2709, 0.2403, 0.9256], ["Al", 0.8584, 0.0942, 0.5966], ["Al", 0.2253, 0.46, 0.6984], ["O", 0.419, 0.2214, 0.9078], ["O", 0.5219, 0.517, 0.901], ["Al", 0.0113, 0.2726, 0.7427], ["Al", 0.197, 0.4367, 0.8951], ["O", 0.327, 0.4349, 0.493], ["O", 0.609, 0.3418, 0.8685], ["Al", 0.7125, 0.7236, 0.6359], ["O", 0.3062, 0.6562, 0.5152], ["Al", 0.9466, 0.6098, 0.6571], ["O", 0.6087, 0.8369, 0.9155], ["Al", 0.2335, 0.9888, 0.9016], ["Al", 0.9356, 0.8455, 0.6897], ["O", 0.1926, 0.4601, 0.8272], ["Al", 0.9144, 0.1671, 0.8081], ["O", 0.2604, 0.3799, 0.9487], ["Al", 0.8921, 0.4652, 0.9239], ["O", 0.6567, 0.5965, 0.6654], ["Al", 0.789, 0.3162, 0.5652], ["O", 0.1242, 0.6357, 0.982], ["Al", 0.2583, 0.114, 0.7331], ["O", 0.3213, 0.3728, 0.6704], ["Al", 0.7213, 0.9311, 0.9046], ["Al", 0.1237, 0.0397, 0.5915], ["O", 0.7061, 0.6404, 0.875], ["O", 0.6353, 0.5286, 0.8171], ["O", 0.0446, 0.2471, 0.8009], ["Al", 0.648, 0.0897, 0.5492], ["Al", 0.634, 0.5282, 0.616], ["O", 0.4059, 0.7361, 0.883], ["O", 0.9686, 0.2451, 0.6831], ["O", 0.797, 0.8156, 0.6704], ["O", 0.9167, 0.4091, 0.7591], ["Al", 0.6938, 0.0653, 0.8352], ["Al", 0.39, 0.5787, 0.8805], ["O", 0.9197, 0.4522, 0.6433], ["Al", 0.3025, 0.1076, 0.8193], ["Al", 0.4581, 0.2325, 0.7784], ["Al", 0.6144, 0.305, 0.622], ["O", 0.3864, 0.5761, 0.8232], ["O", 0.4538, 0.3792, 0.7924], ["O", 0.9207, 0.5846, 0.712], ["Al", 0.7073, 0.6636, 0.8207], ["Al", 0.9065, 0.5212, 0.5931], ["O", 0.3975, 0.9623, 0.6304], ["O", 0.683, 0.1705, 0.9936], ["O", 0.6622, 0.7561, 0.512], ["O", 0.9321, 0.016, 0.7986], ["Al", 0.0678, 0.7766, 0.6063], ["O", 0.8288, 0.2532, 0.5167], ["O", 0.2175, 0.5429, 0.6534], ["O", 0.0913, 0.3283, 0.5009], ["O", 0.9319, 0.8317, 0.7439], ["O", 0.7192, 0.4178, 0.5974], ["O", 0.4518, 0.1331, 0.826], ["O", 0.9007, 0.4291, 0.5514], ["O", 0.8935, 0.1712, 0.752], ["O", 0.1501, 0.9068, 0.6188], ["O", 0.9528, 0.8393, 0.9806], ["Al", 0.7272, 0.2696, 0.956], ["O", 0.2908, 0.2475, 0.8007], ["Al", 0.5016, 0.5221, 0.7946], ["O", 0.8021, 0.4272, 0.8803], ["O", 0.7539, 0.9906, 0.7235], ["O", 0.8486, 0.3649, 0.9681], ["Al", 0.9572, 0.8433, 0.9277], ["O", 0.9625, 0.8208, 0.572], ["O", 0.5011, 0.5567, 0.5195], ["Al", 0.9422, 0.3519, 0.5062], ["O", 0.359, 0.555, 0.5921], ["O", 0.6177, 0.0612, 0.8826], ["O", 0.322, 0.7758, 0.7288], ["O", 0.628, 0.0141, 0.7921], ["Al", 0.1893, 0.5722, 0.5998], ["Al", 0.6567, 0.3169, 0.7181], ["O", 0.1685, 0.2919, 0.887], ["O", 0.1092, 0.5641, 0.4737], ["O", 0.1091, 0.4006, 0.7234], ["Al", 0.5521, 0.8833, 0.7886], ["Al", 0.5048, 0.8836, 0.5994], ["O", 0.1384, 0.0634, 0.4766], ["O", 0.0649, 0.6157, 0.7751], ["O", 0.817, 0.5828, 0.9433], ["O", 0.4344, 0.5841, 0.6788], ["O", 0.9861, 0.0484, 0.5721], ["O", 0.9857, 0.9597, 0.8931], ["Al", 0.719, 0.9504, 0.6673], ["O", 0.2163, 0.8842, 0.8599], ["O", 0.5083, 0.6001, 0.7487]]}, "structure_after_r2scan": {"lattice_angstrom": [[11.782, 0.0, 0.0], [0.0, 11.782, 0.0], [0.0, 0.0, 32.213]], "sites_fractional": [["Ga", 0.0022, 0.9841, 0.4524], ["In", 0.1827, 0.2196, 0.4538], ["Ga", 0.988, 0.505, 0.4365], ["In", 0.2043, 0.7152, 0.4644], ["Ga", 0.4945, 0.0293, 0.4608], ["In", 0.7249, 0.2208, 0.4602], ["Ga", 0.4527, 0.4938, 0.4631], ["In", 0.7591, 0.7918, 0.4643], ["As", 0.1136, 0.3716, 0.4], ["As", 0.3742, 0.1439, 0.414], ["As", 0.1138, 0.8567, 0.4097], ["As", 0.3775, 0.6383, 0.415], ["As", 0.5973, 0.3721, 0.4205], ["As", 0.8835, 0.1245, 0.4132], ["As", 0.6068, 0.8892, 0.4156], ["As", 0.8669, 0.6512, 0.41], ["Ga", 0.9925, 0.2438, 0.3625], ["In", 0.2528, 0.9988, 0.3685], ["Ga", 0.9953, 0.7487, 0.3628], ["In", 0.2606, 0.5073, 0.3651], ["Ga", 0.4955, 0.2537, 0.3667], ["In", 0.7479, 0.998, 0.3665], ["Ga", 0.5025, 0.7531, 0.3677], ["In", 0.7409, 0.4966, 0.3707], ["As", 0.1151, 0.125, 0.32], ["As", 0.385, 0.375, 0.32], ["As", 0.1151, 0.625, 0.32], ["As", 0.385, 0.875, 0.32], ["As", 0.6151, 0.125, 0.32], ["As", 0.885, 0.375, 0.32], ["As", 0.6151, 0.625, 0.32], ["As", 0.885, 0.875, 0.32], ["Ga", 0.0, 0.0, 0.2743], ["In", 0.25, 0.25, 0.2743], ["Ga", 0.0, 0.5, 0.2743], ["In", 0.25, 0.75, 0.2743], ["Ga", 0.5, 0.0, 0.2743], ["In", 0.75, 0.25, 0.2743], ["Ga", 0.5, 0.5, 0.2743], ["In", 0.75, 0.75, 0.2743], ["As", 0.1151, 0.375, 0.2286], ["As", 0.385, 0.125, 0.2286], ["As", 0.1151, 0.875, 0.2286], ["As", 0.385, 0.625, 0.2286], ["As", 0.6151, 0.375, 0.2286], ["As", 0.885, 0.125, 0.2286], ["As", 0.6151, 0.875, 0.2286], ["As", 0.885, 0.625, 0.2286], ["Ga", 0.0, 0.25, 0.1829], ["In", 0.25, 0.0, 0.1829], ["Ga", 0.0, 0.75, 0.1829], ["In", 0.25, 0.5, 0.1829], ["Ga", 0.5, 0.25, 0.1829], ["In", 0.75, 0.0, 0.1829], ["Ga", 0.5, 0.75, 0.1829], ["In", 0.75, 0.5, 0.1829], ["As", 0.1151, 0.125, 0.1372], ["As", 0.385, 0.375, 0.1372], ["As", 0.1151, 0.625, 0.1372], ["As", 0.385, 0.875, 0.1372], ["As", 0.6151, 0.125, 0.1372], ["As", 0.885, 0.375, 0.1372], ["As", 0.6151, 0.625, 0.1372], ["As", 0.885, 0.875, 0.1372], ["Ga", 0.0122, 0.9931, 0.0925], ["In", 0.2544, 0.2407, 0.0869], ["Ga", 0.0024, 0.4921, 0.0921], ["In", 0.2625, 0.7388, 0.0914], ["Ga", 0.502, 0.0011, 0.0895], ["In", 0.7544, 0.247, 0.0915], ["Ga", 0.4994, 0.5002, 0.0919], ["In", 0.7548, 0.7477, 0.0919], ["As", 0.1005, 0.3601, 0.0422], ["As", 0.3915, 0.1147, 0.0363], ["As", 0.1427, 0.8801, 0.049], ["As", 0.3894, 0.6112, 0.0405], ["As", 0.6269, 0.3899, 0.0481], ["As", 0.8951, 0.1187, 0.0491], ["As", 0.624, 0.8755, 0.0454], ["As", 0.8965, 0.6232, 0.0492], ["Ga", 0.9658, 0.2498, 0.9943], ["In", 0.2734, 0.9573, 0.987], ["Ga", 0.0362, 0.7385, 0.0106], ["In", 0.2362, 0.4846, 0.9985], ["Ga", 0.5417, 0.2407, 0.0052], ["In", 0.7661, 0.0001, 0.0018], ["Ga", 0.5186, 0.7441, 0.0007], ["In", 0.7425, 0.5354, 0.0009], ["Al", 0.7423, 0.275, 0.8669], ["O", 0.7601, 0.1808, 0.8248], ["Al", 0.2012, 0.5661, 0.7945], ["Al", 0.5551, 0.6761, 0.5392], ["O", 0.5885, 0.1878, 0.7469], ["Al", 0.4202, 0.2675, 0.6846], ["Al", 0.3205, 0.7791, 0.8395], ["O", 0.7798, 0.1994, 0.9106], ["Al", 0.2887, 0.759, 0.5493], ["Al", 0.6068, 0.0315, 0.7337], ["Al", 0.862, 0.3008, 0.6506], ["O", 0.1485, 0.0889, 0.6412], ["O", 0.7745, 0.943, 0.853], ["O", 0.2746, 0.9756, 0.7008], ["O", 0.5474, 0.0105, 0.5835], ["O", 0.1961, 0.7078, 0.5877], ["O", 0.0081, 0.7371, 0.6585], ["Al", 0.2425, 0.9923, 0.5098], ["Al", 0.3446, 0.5189, 0.5373], ["O", 0.0277, 0.5863, 0.6039], ["O", 0.775, 0.0118, 0.5533], ["O", 0.6871, 0.4446, 0.7313], ["Al", 0.2471, 0.9603, 0.6484], ["Al", 0.4694, 0.0873, 0.8798], ["Al", 0.7106, 0.6893, 0.9238], ["Al", 0.9461, 0.7084, 0.7779], ["Al", 0.3142, 0.366, 0.8219], ["Al", 0.3476, 0.8926, 0.7455], ["O", 0.1968, 0.8751, 0.9394], ["O", 0.8235, 0.6232, 0.6183], ["O", 0.7984, 0.0006, 0.9386], ["Al", 0.0148, 0.4903, 0.741], ["Al", 0.9166, 0.9192, 0.8415], ["O", 0.9758, 0.7863, 0.8249], ["O", 0.043, 0.7215, 0.9013], ["O", 0.6331, 0.6635, 0.9728], ["O", 0.2388, 0.0897, 0.9399], ["O", 0.5876, 0.0282, 0.6762], ["O", 0.6518, 0.2124, 0.5744], ["O", 0.1171, 0.1535, 0.7249], ["Al", 0.3727, 0.478, 0.6384], ["Al", 0.1023, 0.7683, 0.854], ["O", 0.613, 0.834, 0.6305], ["O", 0.4227, 0.8325, 0.9688], ["O", 0.9895, 0.159, 0.9511], ["O", 0.3827, 0.9896, 0.4945], ["Al", 0.0924, 0.1936, 0.8493], ["O", 0.4852, 0.203, 0.6406], ["O", 0.0375, 0.4778, 0.9139], ["Al", 0.1655, 0.4474, 0.5012], ["Al", 0.9025, 0.9232, 0.5437], ["O", 0.2216, 0.0573, 0.5568], ["O", 0.8108, 0.7949, 0.9122], ["O", 0.2028, 0.6895, 0.8247], ["Al", 0.0426, 0.1068, 0.6801], ["O", 0.4953, 0.9229, 0.7382], ["O", 0.7112, 0.2823, 0.6661], ["O", 0.4406, 0.7769, 0.5613], ["O", 0.2401, 0.5654, 0.9042], ["O", 0.6328, 0.7614, 0.8004], ["Al", 0.1091, 0.6104, 0.9272], ["Al", 0.5001, 0.0568, 0.6345], ["O", 0.2635, 0.5286, 0.7425], ["O", 0.5768, 0.3164, 0.9513], ["O", 0.5186, 0.3651, 0.7031], ["O", 0.801, 0.0228, 0.6385], ["O", 0.1891, 0.4763, 0.5526], ["O", 0.2103, 0.8461, 0.5148], ["O", 0.353, 0.3953, 0.8748], ["Al", 0.8106, 0.5054, 0.7478], ["Al", 0.9046, 0.0959, 0.9134], ["O", 0.9007, 0.9073, 0.4885], ["Al", 0.5596, 0.5161, 0.7021], ["Al", 0.3684, 0.6287, 0.7234], ["O", 0.374, 0.1845, 0.727], ["O", 0.9538, 0.1478, 0.8629], ["Al", 0.8831, 0.0025, 0.7424], ["O", 0.6113, 0.0997, 0.4936], ["Al", 0.4873, 0.3459, 0.9041], ["O", 0.8216, 0.6175, 0.7859], ["Al", 0.4526, 0.8332, 0.9151], ["O", 0.5121, 0.416, 0.6226], ["O", 0.2762, 0.009, 0.7746], ["O", 0.4025, 0.843, 0.802], ["O", 0.9723, 0.98, 0.696], ["O", 0.3918, 0.9627, 0.8932], ["O", 0.8841, 0.4111, 0.46], ["O", 0.1949, 0.0806, 0.857], ["Al", 0.6481, 0.4821, 0.8708], ["O", 0.8638, 0.2315, 0.6013], ["O", 0.6183, 0.6411, 0.587], ["Al", 0.2651, 0.227, 0.9246], ["Al", 0.8488, 0.0834, 0.5952], ["Al", 0.2176, 0.4432, 0.6969], ["O", 0.4137, 0.2073, 0.9069], ["O", 0.5156, 0.5038, 0.9002], ["Al", 0.0033, 0.2584, 0.7414], ["Al", 0.1908, 0.4226, 0.8935], ["O", 0.3188, 0.4282, 0.4906], ["O", 0.6026, 0.3281, 0.8678], ["Al", 0.7043, 0.7101, 0.6347], ["O", 0.3001, 0.648, 0.5141], ["Al", 0.9396, 0.5976, 0.6559], ["O", 0.6021, 0.8224, 0.9133], ["Al", 0.227, 0.9743, 0.9001], ["Al", 0.9277, 0.832, 0.6886], ["O", 0.1869, 0.4454, 0.8268], ["Al", 0.9063, 0.1531, 0.8067], ["O", 0.2544, 0.366, 0.9477], ["Al", 0.8861, 0.4534, 0.9224], ["O", 0.6449, 0.5835, 0.6634], ["Al", 0.7801, 0.3063, 0.5637], ["O", 0.1217, 0.6246, 0.9807], ["Al", 0.2498, 0.0977, 0.7317], ["O", 0.3134, 0.3562, 0.669], ["Al", 0.7146, 0.9176, 0.9034], ["Al", 0.116, 0.0285, 0.5906], ["O", 0.6991, 0.6264, 0.8735], ["O", 0.6289, 0.5126, 0.8159], ["O", 0.0365, 0.2327, 0.7996], ["Al", 0.6398, 0.0781, 0.5477], ["Al", 0.6224, 0.5157, 0.6139], ["O", 0.3982, 0.722, 0.8823], ["O", 0.9602, 0.2315, 0.6816], ["O", 0.7888, 0.8025, 0.6693], ["O", 0.9094, 0.3947, 0.7574], ["Al", 0.6856, 0.0504, 0.8337], ["Al", 0.3843, 0.5643, 0.8792], ["O", 0.9116, 0.4398, 0.6419], ["Al", 0.2951, 0.092, 0.8181], ["Al", 0.4507, 0.2174, 0.777], ["Al", 0.6062, 0.2921, 0.6204], ["O", 0.3816, 0.5625, 0.8223], ["O", 0.4466, 0.3638, 0.7914], ["O", 0.914, 0.5702, 0.7106], ["Al", 0.7005, 0.6479, 0.819], ["Al", 0.8986, 0.5104, 0.5921], ["O", 0.3897, 0.9493, 0.6289], ["O", 0.6784, 0.1628, 0.9932], ["O", 0.6527, 0.7483, 0.5102], ["O", 0.9232, 0.0019, 0.797], ["Al", 0.0601, 0.764, 0.6047], ["O", 0.8195, 0.2474, 0.5145], ["O", 0.2078, 0.5257, 0.6518], ["O", 0.0812, 0.3226, 0.4988], ["O", 0.9247, 0.8153, 0.7425], ["O", 0.7091, 0.4056, 0.5962], ["O", 0.4444, 0.1187, 0.8249], ["O", 0.8903, 0.4208, 0.5501], ["O", 0.8849, 0.1583, 0.7508], ["O", 0.1424, 0.8947, 0.6172], ["O", 0.9496, 0.8283, 0.9788], ["Al", 0.7216, 0.2603, 0.955], ["O", 0.2832, 0.2321, 0.7996], ["Al", 0.4951, 0.5066, 0.7934], ["O", 0.7957, 0.4135, 0.8792], ["O", 0.7453, 0.9763, 0.7222], ["O", 0.8449, 0.3538, 0.9666], ["Al", 0.951, 0.8291, 0.9259], ["O", 0.9561, 0.8092, 0.57], ["O", 0.4938, 0.5458, 0.5181], ["Al", 0.9322, 0.3473, 0.5043], ["O", 0.3506, 0.5416, 0.591], ["O", 0.6108, 0.0466, 0.8814], ["O", 0.3122, 0.7583, 0.7295], ["O", 0.6201, 0.9981, 0.7908], ["Al", 0.1818, 0.5597, 0.5985], ["Al", 0.6496, 0.3018, 0.7166], ["O", 0.162, 0.2776, 0.8858], ["O", 0.1029, 0.5602, 0.4727], ["O", 0.1012, 0.3845, 0.7221], ["Al", 0.5446, 0.8672, 0.7871], ["Al", 0.4978, 0.8705, 0.5981], ["O", 0.133, 0.0578, 0.4758], ["O", 0.0575, 0.5997, 0.7741], ["O", 0.8104, 0.5707, 0.9417], ["O", 0.4237, 0.5667, 0.678], ["O", 0.9778, 0.0372, 0.5718], ["O", 0.9783, 0.9453, 0.8913], ["Al", 0.7103, 0.9364, 0.666], ["O", 0.2097, 0.8692, 0.8586], ["O", 0.5006, 0.5837, 0.7474]]}, "definitions": "The barrier for holes is the channel's valence edge less the insulator's, and that for electrons is the insulator's conduction edge less the channel's. By our own rule, the glass's valence edge passes over one filled level for every 20 anions, which in oxides usually puts it 0.2 to 0.7 eV under the highest, and with nitrogen can put it further. Its conduction edge passes over up to as many empty levels that are spread over fewer than ten atoms.", "run_times": ["r²SCAN and HSE06 on the channel's crystal in our DFT code (8 atoms): 279 s on 16 vCPUs (AMD EPYC).", "melt, quench and vibrations of the glass with PET-MAD, 6 runs (125 atoms): 1,840 to 2,189 s each on 4 vCPUs (Intel Xeon).", "r²SCAN relaxation of the glass in our DFT code, 6 runs (125 atoms): 111 to 282 s each on 16 vCPUs (AMD EPYC, Intel Xeon).", "levels of the glass in our DFT code, once with HSE06 and twice with dielectric-dependent PBE0, 6 runs (125 atoms): 141 to 354 s each on 16 vCPUs (AMD EPYC, Intel Xeon).", "melt and quench of the insulator on the channel with PET-MAD, 10 runs (270 atoms): 968 to 1,851 s each on 16 vCPUs (AMD EPYC, Intel Xeon).", "r²SCAN relaxation of the stack in our DFT code, 10 runs (270 atoms): 199 to 437 s each on 16 vCPUs (AMD EPYC, Intel Xeon)."]}